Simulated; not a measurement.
{"formula": "Ti4GaSnC2", "space_group": "P-6m2", "property": "plasma frequency and Fermi velocity", "method": {"name": "r²SCAN", "program": "The DFT code and BoltzTraP2 26.3.1", "known_error": "In our tests on 28 metals, its plasma frequencies missed the measured ones by 13% in the median and were mostly too high, most of all in the magnets Fe and FeSn, at 1.7 and 2.6 times the measured."}, "notes": ["BoltzTraP2 interpolated the bands from 1014 irreducible k-points. The sums over the Fermi surface are at 300 K, without spin–orbit coupling. The plasma frequency is Drude's, unscreened. All electrons are taken to have one mean free path λ, which isn't calculated. Correlations that make electrons heavier are left out."], "structure": {"cell": {"a": 3.119, "c": 13.517}, "sites": [["Ti", "2g", 0, 0, 0.327], ["Ti", "2h", "1/3", "2/3", 0.1604], ["Ga", "1a", 0, 0, 0], ["Sn", "1d", "1/3", "2/3", 0.5], ["C", "2i", "2/3", "1/3", 0.2438]], "relaxed_in": "r²SCAN", "starting_structure": "a calculated one from the Open Quantum Materials Database"}, "values": {"plasma_frequency_eV": 3.73, "rms_fermi_velocity_1e5_m_per_s": 4.95, "resistivity_times_mean_free_path_1e-16_ohm_m2": 17.9, "lowest_plasma_frequency_eV": 2.8, "highest_plasma_frequency_eV": 4.12, "resistivity_times_mean_free_path_along_best_axis_1e-16_ohm_m2": 14.5, "resistivity_times_mean_free_path_along_worst_axis_1e-16_ohm_m2": 33.7}, "ground_state": {"method": "r²SCAN", "program": "dft", "energy_above_hull_meV_per_atom": 2, "magnetic_order": "none"}, "notes_on_the_results": {"notes": ["The plasma frequency is 4.12 eV in the ab plane and 2.80 along c, with a root mean square of 3.73. On their own k-mesh, these sums have 0.31 states per eV and atom at the Fermi level.", "The resistivity times λ is 14.5 × 10⁻¹⁶ Ω m² in the ab plane and 33.7 along c, with a harmonic mean of 17.9."]}, "run_times": {"this_property": ["r²SCAN single point with band energies, 2 runs (8 atoms, 507 k-points): 14 s (bands at 81 k-points) and 20 s (bands at 144 k-points) on 4 vCPUs (AMD EPYC).", "r²SCAN single point with band energies, 5 runs (8 atoms, 507 k-points): from 9 s (bands at 340 k-points) to 19 s (bands at 1,014 k-points) on 16 vCPUs (AMD EPYC), summing to 68 s.", "BoltzTraP2, band interpolation and Boltzmann transport, 4 runs (8 atoms, 6 bands): from 4 s (81 irreducible k-points) to 11 s (1,014 irreducible k-points) on 4 vCPUs (AMD EPYC), summing to 25 s.", "Together these used 22 vCPU-minutes."]}}